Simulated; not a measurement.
{"formula": "LaMoO4F", "space_group": "C2/m", "property": "relaxed structure and formation energy", "method": {"name": "r²SCAN", "program": "dft", "known_error": "On oxides and halides in our tests, it missed measured formation enthalpies by 0.07 eV per atom and volumes by 1% on average. Its competing phases and elements may have used any of our builds. Put on one zero, their energies agreed within 0.13 meV per atom in nine of ten, but about one magnetic run in fifty ended in another state."}, "notes": ["A learned potential took the relaxation's first steps, and DFT finished it. No distortion of lower symmetry was looked for, except any that an order of spins or orbitals brings, so the crystal may be unstable against one.", "The hull is built from a list of measured and predicted phases of these elements, in the same method. Most of those were relaxed by a learned potential and then loosely by DFT, which in a few left the potential's cell as it was.", "In our tests the cohesive energies of 22 transition metals missed by 0.4 eV per atom on average, and a compound carries its elements' errors in proportion.", "A label such as O1 counts that element's sites, in the structure's order.", "The formation energy is relative to double hcp La, bcc Mo, O₂ molecules and F₂ molecules.", "In a wide-gap oxide of Ti, V, Nb, Ta, Mo or W, the gap in r²SCAN is typically 0 to 15% below the measured edge of absorption, by our tests."], "values": {"formation_energy_eV_per_atom": -3.045, "energy_above_hull_meV_per_atom": 29, "cohesive_energy_eV_per_atom": 6.16, "band_gap_eV": 4.24, "gap_is_direct": false, "least_direct_gap_eV": 4.32, "density_g_per_cm3": 4.05, "volume_Å3_per_atom": 18.6, "magnetic_order": "none", "dimensions_of_bonding": 3, "is_polar": false, "nearest_neighbours_Å": {"Mo–O": 1.74, "La–F": 2.34}, "neighbours": {"La": "2 F at 2.34 and 2.36 Å and 6 O (3 at 2.47, 1 at 2.49 and 2 at 2.73 Å) [distorted LaF₂O₆ triangular dodecahedron]", "Mo": "4 O (1 at 1.74, 1 at 1.75 and 2 at 1.79 Å) [MoO₄ tetrahedron, angles 102 to 112°]", "O1": "1 Mo at 1.74 Å and 1 La at 2.47 Å", "O2": "1 Mo at 1.75 Å and 1 La at 2.49 Å", "O3": "1 Mo at 1.79 Å and 2 La at 2.47 and 2.73 Å", "F": "2 La at 2.34 and 2.36 Å (113° apart)"}, "shortest_distances_of_other_pairs_Å": {"La–Mo": 3.48, "La–La": 3.92}, "lowest_mixture_of_other_formulas": [{"formula": "La2Mo3O12", "space_group": "C2/c", "share_of_atoms": 0.809, "formation_energy_eV_per_atom": -2.736, "structure_is_from": "the Materials Project"}, {"formula": "LaF3", "space_group": "P-3c1", "share_of_atoms": 0.191, "formation_energy_eV_per_atom": -4.508, "structure_is_from": "the Materials Project"}], "energy_above_that_mixture_meV_per_atom": 29}, "structure": {"cell": {"a": 9.975, "b": 7.667, "c": 7.151, "beta": 107.74}, "sites": [["La", "4i", 0.2054, 0, 0.1101], ["Mo", "4i", 0.3501, 0, 0.7249], ["O", "4i", 0.2674, 0, 0.4719], ["O", "4i", 0.4671, 0, 0.2251], ["O", "8j", 0.2033, 0.3195, 0.157], ["F", "4i", 0.013, 0, 0.8248]], "relaxed_in": "r²SCAN", "before_relaxation": {"source": "a calculated one from the Alexandria database", "space_group": "C2/m", "cell": {"a": 10.005, "b": 7.729, "c": 7.238, "beta": 107.59}, "sites": [["La", "4i", 0.2051, 0, 0.1123], ["Mo", "4i", 0.3494, 0, 0.7234], ["O", "4i", 0.264, 0, 0.4697], ["O", "4i", 0.4656, 0, 0.2293], ["O", "8j", 0.2031, 0.3177, 0.1564], ["F", "4i", 0.0147, 0, 0.8276]]}}, "notes_on_the_results": {"notes": ["Through its 6 O and 2 F, La shares edges with 3 La and 1 Mo, and corners with 4 Mo. Through its 4 O, Mo shares an edge with 1 La, and corners with 4 La.", "Another structure of this formula, one built by analogy with a form of SmMoO₄F, in space group P2_1/c, lies 19 meV per atom below the crystal. That structure has a formation energy of −3.064 eV per atom and 16.0 Å³ per atom, and is listed with 28 atoms in its primitive cell. On its own mesh of k-points, that structure's gap is 4.4 eV in r²SCAN.", "No moments survive from a start with parallel spins.", "The band gap is indirect, from Γ to the zone-boundary point k = (0, 0, 0.5). The least direct gap lies at the zone-boundary point k = (0, 0, 0.5). Here k is in the reciprocal axes of the conventional cell."]}, "run_times": {"relaxation_and_ground_state": ["The learned potential PET-MAD, first guess at the structure, which DFT may not use (14 atoms): 15 s on 4 vCPUs (AMD EPYC).", "r²SCAN single point, 2 runs (14 atoms): 15 s (45 k-points, spin-polarised) and 18 s (144 k-points) on 4 vCPUs (AMD EPYC).", "r²SCAN relaxation (14 atoms, 45 k-points, 5 steps): 5 s on 16 vCPUs (AMD EPYC).", "r²SCAN single point with band energies (14 atoms, 45 k-points, bands at 106 k-points): 8 s on 16 vCPUs (AMD EPYC).", "r²SCAN single point with band energies (14 atoms, 45 k-points, bands at 37 k-points): 15 s on 4 vCPUs (AMD EPYC).", "Together these used 7.7 vCPU-minutes."]}}